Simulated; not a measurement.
{"formula": "Ag4SF", "space_group": "P-1", "property": "refractive index and optical absorption", "method": {"name": "r²SCAN by independent particles, moved to HSE06's gap, without excitons, local fields, phonons or spin–orbit coupling", "program": "dft", "known_error": "In our tests on 54 crystals with direct gaps over 1.2 eV, it missed the refractive index measured below the gap by 3% on average, while Abbe numbers were about a quarter too high, and absorption near the edge was often only half the measured."}, "notes": ["The onsets share the error of HSE06's gap. In our tests on 80 compounds of Cu or Ag, HSE06 missed the measured gap by 0.35 eV on average, and was usually too narrow.", "Coordinates of k are in the reciprocal axes of the conventional cell.", "The remaining notes are on the crystal's structure and ground state.", "r²SCAN puts Cu's and Ag's filled d levels too high, so such a compound's gap is typically 0.6 to 1.1 eV too narrow, and can close."], "values": {"refractive_index_at_long_wavelengths": 3.26, "electronic_permittivity": 10.6, "refractive_index_at_589_nm": 3.45, "refractive_index_at_589_nm_by_polarisation": {"at 53° from b": 2.13, "at 22° from c": 3.81, "at 30° from a": 4.12}, "birefringence_at_long_wavelengths": 0.41, "birefringence_at_589_nm": 1.99, "abbe_number": null, "onset_of_direct_absorption_at_1_per_μm_eV": 1.14, "onset_above_band_gap_eV": 0.69, "onset_of_direct_absorption_at_10_per_μm_eV": 1.49, "direct_absorption_at_589_nm_per_μm": 25, "efficiency_of_an_ideal_solar_cell_0.5_μm_thick_by_direct_absorption_percent": 7.4}, "structure": {"cell": {"a": 6.094, "b": 6.18, "c": 6.79, "alpha": 64.32, "beta": 73.22, "gamma": 63.03}, "sites": [["Ag", "2i", 0.0236, 0.2287, 0.1114], ["Ag", "2i", 0.0691, 0.2339, 0.6889], ["Ag", "2i", 0.3118, 0.8361, 0.4829], ["Ag", "2i", 0.3629, 0.7828, 0.0147], ["S", "2i", 0.2783, 0.3002, 0.2865], ["F", "2i", 0.3477, 0.4232, 0.7201]], "relaxed_in": "r²SCAN", "starting_structure": "a calculated one from the Alexandria database"}, "ground_state": {"method": "r²SCAN", "program": "dft", "energy_above_hull_meV_per_atom": 29, "magnetic_order": "none"}, "notes_on_the_results": {"notes": ["Every transition is moved up by 0.38 eV, which makes the least direct gap 1.14 eV, as in HSE06. The band gap in HSE06 is 0.46 eV, and without phonons nothing is absorbed between the two.", "The transition across r²SCAN's least direct gap, at the zone-boundary point k = (0, 0.5, 0.5), is weak: its Kane energy 2|p|²/m is 0.83 eV, as a mean over polarisations. The first transition at that point whose mean Kane energy is 1 eV or more lies 0.89 eV higher.", "Some polarisation reaches 1 per μm at 1.14 eV, and at 1.47 eV all of them do, a spread of 0.34 eV. The first polarisation lies at 48° from b and the last at 17° from a, 86° apart.", "Up to 8 eV, the mean ε₂, smoothed by 0.1 eV, has peaks of 8.9 at 1.7 eV, 8.7 at 2.9 eV and 8.4 at 4.1 eV.", "Light of 589 nm lies above the direct gap, so the index there is the real part of a complex one, which we haven't tested and which can change fast with the wavelength. The mean index doesn't rise from 656 nm to 486, where it is 3.31 and 3.21, so it has no Abbe number.", "Sunlight (AM1.5G) offers 66.8 mA/cm² above the band gap of 0.46 eV, of which a film 500 nm thick on a mirror, with no reflection at its front, absorbs 41.9 by direct transitions. With only the radiative loss of a perfect absorber with that gap, a film's efficiency would be 7.4%. With so indirect a gap a real film also absorbs with a phonon's help, as silicon does, and could be far more efficient."]}, "run_times": {"this_property": ["HSE06 single point with band energies (12 atoms, 80 k-points, bands at 8 k-points): 41 s on 16 vCPUs (AMD EPYC).", "HSE06 single point (12 atoms, 80 k-points): 30 s on 16 vCPUs (AMD EPYC).", "r²SCAN single point with independent-particle optics (12 atoms, 180 k-points, 131 bands, k·p interpolation between the k-points): 33 s on 16 vCPUs (AMD EPYC).", "r²SCAN single point with independent-particle optics (12 atoms, 180 k-points, 1 k-point for the optics, 17 empty bands): 17 s on 16 vCPUs (AMD EPYC).", "Together these used 32 vCPU-minutes."]}}